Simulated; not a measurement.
{"formula": "Mg2ScI6", "space_group": "P-1", "property": "relaxed structure and formation energy", "method": {"name": "r²SCAN+rVV10", "program": "dft", "known_error": "On layered crystals in our tests, it missed measured formation enthalpies by 0.08 eV per atom and volumes by 1.9% on average. Its competing phases and elements may have used any of our builds. Put on one zero, their energies agreed within 0.13 meV per atom in nine of ten, but about one magnetic run in fifty ended in another state."}, "notes": ["A learned potential took the relaxation's first steps, and DFT finished it. No distortion of lower symmetry was looked for, except any that an order of spins or orbitals brings, so the crystal may be unstable against one.", "In our tests the cohesive energies of 22 transition metals missed by 0.4 eV per atom on average, and a compound carries its elements' errors in proportion.", "A label such as I1 counts that element's sites, in the structure's order.", "The crystal's structure is within 0.1 Å of space group C2/m.", "Without a U, the gap in r²SCAN+rVV10 of a compound with moments on an open d shell can be several times too narrow.", "r²SCAN+rVV10 can choose the wrong magnetic order, or give one to a crystal that really has none."], "caution": "Some of these results are doubtful; see the notes after them.", "values": {"formation_energy_eV_per_atom": -1.23, "cohesive_energy_eV_per_atom": 3.07, "band_gap_eV": 0.36, "gap_is_direct": false, "least_direct_gap_eV": 0.45, "density_g_per_cm3": 4.56, "volume_Å3_per_atom": 34.61, "magnetic_order": "ferromagnetic", "kind_of_order_is_decided_in_this_method": false, "net_moment_μB_per_formula_unit": 1.0, "dimensions_of_bonding": 2, "is_polar": false, "nearest_neighbours_Å": {"Mg–I": 2.91, "Sc–I": 2.97}, "neighbours": {"Mg": "6 I (1 at 2.91, 2 at 2.92 and 3 at 2.93 Å) [MgI₆ octahedron]", "Sc": "6 I (4 at 2.97 and 2 at 2.98 Å) [ScI₆ octahedron]", "I1": "2 Mg at 2.92 and 2.93 Å and 1 Sc at 2.97 Å", "I2": "3 Mg (1 at 2.91, 1 at 2.92 and 1 at 2.93 Å)", "I3": "1 Mg at 2.93 Å and 2 Sc at 2.97 and 2.98 Å"}}, "structure": {"cell": {"a": 4.133, "b": 8.091, "c": 9.98, "alpha": 75.26, "beta": 89.56, "gamma": 75.21}, "sites": [["Mg", "2i", 0.3294, 0.3364, 0.6657], ["Sc", "1a", 0, 0, 0], ["I", "2i", 0.0373, 0.9351, 0.3064], ["I", "2i", 0.3045, 0.3933, 0.3634], ["I", "2i", 0.358, 0.2812, 0.9674]], "relaxed_in": "r²SCAN+rVV10", "before_relaxation": {"source": "a calculated one from the Alexandria database", "space_group": "C2/m", "cell": {"a": 16.599, "b": 4.159, "c": 11.228, "beta": 112.56}, "sites": [["Mg", "4i", 0.3314, 0, 0.6646], ["Sc", "2a", 0, 0, 0], ["I", "4i", 0.0334, 0, 0.2804], ["I", "4i", 0.3028, 0, 0.3879], ["I", "4i", 0.3612, 0, 0.943]]}}, "notes_on_the_results": {"notes": ["Another state ties with parallel spins, which are shown by convention.", "The crystal's relaxation began in space group C2/m with 9 atoms in the primitive cell, and didn't keep that symmetry.", "Through its 6 I, Mg shares edges with 4 Mg and 2 Sc. Through its 6 I, Sc shares edges with 4 Mg and 2 Sc.", "The strongest bonds, judged by their lengths, form layers, and the shortest contact between those is I–I at 4.18 Å.", "The formation energy is relative to hcp Mg, hcp Sc (ferromagnetic in r²SCAN+rVV10, unlike the real metal; the moments lower that metal by about 40 meV per Sc atom) and solid I₂.", "No energy above the hull was calculated in this method.", "The magnetic order is undecided, since the lowest states are too close to rank with confidence.", "The gap depends on the order: in r²SCAN+rVV10 and on the same k-points, another state, with opposed spins and no net moment, has a gap that is 0.07 eV wider.", "The band gap is indirect, from a point near k = (0.24, 0.4, 0.3) to a point near k = (0.16, 0.2, −0.45). At their nearest, the two edges' k-points lie 0.26 Å⁻¹ apart. Both edges of the gap belong to the majority spin. The least direct gap within one spin lies at a point near k = (0.2, 0.37, 0.47). The calculation leaves out spin–orbit coupling, which may narrow or close its gap. In our tests on 207 iodides, it took 0.2 eV off the gap in the median, and up to 0.5. Here k is in the reciprocal axes of the conventional cell.", "The d electrons can settle in several states here, and a plain start needn't reach the lowest. So after a first relaxation and search of the magnetic orders, the DFT code searched for it, on coarse settings and with no symmetry imposed. The r²SCAN+rVV10 structure and order were then found again, starting from that search's orbitals. A lower state may still exist, as in a larger cell. Each search of the orbitals was also tried with a negligible U, of 10⁻⁶ eV, which can change where it ends. The crystal isn't compared with competing phases, since their orbitals weren't searched in that way. The ground state wasn't run with spin–orbit coupling, since such a run can't be started from chosen orbitals here."]}, "run_times": {"relaxation_and_ground_state": ["The learned potential PET-MAD, first guess at the structure, which DFT may not use (9 atoms): 12 s on 4 vCPUs (Intel Xeon).", "r²SCAN+rVV10 single point, 4 runs (9 atoms): from 14 s (60 k-points, light settings) to 27 s (60 k-points, spin-polarised, light settings) on 4 vCPUs (Intel Xeon), summing to 78 s.", "r²SCAN+rVV10 single point, 19 runs (spin-polarised): from 5 s (9 atoms, 60 k-points, light settings) to 43 s (36 atoms, 20 k-points, light settings) on 16 vCPUs, summing to 6.1 min.", "r²SCAN+rVV10 relaxation, 7 runs (spin-polarised): from 5 s (9 atoms, 36 k-points, 2 steps) to 88 s (18 atoms, 144 k-points, 4 steps) on 16 vCPUs, summing to 4.1 min.", "r²SCAN+rVV10 search for the lowest filling of the orbitals, 2 runs (18 atoms, 12 k-points, spin-polarised, light settings): 7.9 to 18 min each on 8 vCPUs (Intel Xeon).", "r²SCAN+rVV10 search for the lowest filling of the orbitals, 4 runs (spin-polarised, light settings): from 32 s (9 atoms, 12 k-points) to 8.8 min (18 atoms, 6 k-points) on 4 vCPUs (Intel Xeon), summing to 21 min.", "r²SCAN+rVV10 single point, 21 runs: from 23 s (9 atoms, 48 k-points, light settings) to 8.2 min (18 atoms, 40 k-points, spin-polarised) on 8 vCPUs (Intel Xeon), summing to 52 min.", "r²SCAN+rVV10 single point, 2 runs (spin-polarised): 4.9 min (9 atoms, 80 k-points) and 5.1 min (18 atoms, 36 k-points) on 4 vCPUs (Intel Xeon).", "r²SCAN+rVV10 relaxation (9 atoms, 80 k-points, spin-polarised, 8 steps): 4.1 min on 8 vCPUs (Intel Xeon).", "r²SCAN+rVV10 relaxation, 2 runs (spin-polarised, 2 steps): 2.9 min (9 atoms, 144 k-points) and 4.2 min (18 atoms, 72 k-points) on 16 vCPUs (Intel Xeon).", "r²SCAN+rVV10 single point with band energies (9 atoms, 144 k-points, bands at 250 k-points, spin-polarised): 2.3 min on 16 vCPUs (Intel Xeon).", "r²SCAN+rVV10 single point with band energies, 2 runs (9 atoms, 144 k-points, spin-polarised): 5.0 min (bands at 75 k-points) and 8.0 min (bands at 112 k-points) on 4 vCPUs (Intel Xeon).", "Together these used 19 vCPU-hours."]}}